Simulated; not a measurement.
{"property": "adsorption energy", "adsorbate": "CH2", "adsorbate_name": "methylene", "adsorbate_formula": "CH2", "surface": "bare Co(0001)", "series": ["Adsorption of CH2 on the close-packed faces of bare metals, changing the metal", "Adsorption of CH2 on the metals, nitrides and oxides that meet in selective deposition, changing the surface"], "definition": "The energy of the slab with one adsorbate, less those of the relaxed clean slab and the free adsorbate, so that a negative one means binding. It has no zero-point, thermal or spin–orbit term.", "method": "Plane-wave PAW DFT in our DFT code, with a dipole correction and Gaussian smearing of 0.2 eV, extrapolated to none. r²SCAN+rVV10 relaxed the slabs at a cutoff of 570 eV with a shifted 2×2 mesh, and their energies are single points with a shifted 3×3 mesh. rev-vdW-DF2, vdW-DF2 and RPBE each relaxed the lowest structure and its references again, with no search of its own (so a looser form may be lower in it) and with the slab scaled to its own lattice, at 510 eV (570 for vdW-DF2). VASP 6.6.1 repeated the main single points at 600 eV, from two starts of the spins and with a free moment. Its slabs had real-space projectors, and each of their starts began with a rough run in RPBE. In at least one of VASP's single points the second start didn't finish, so the first was taken. The free adsorbate is in a box, at Γ with 0.01 eV of smearing. Our DFT code's cutoffs are the middle of a smooth edge, and its single points have its search for lower electronic states. Its runs with the adsorbate are spin-polarised, with a free moment.", "slab": "The slab was cut from the bulk crystal, with 4 atomic layers. The lowest 2 are held at the bulk's places. Its cell has 64 Co, and one adsorbate on one side, which is 1.19 per nm².", "search": "The learned potential PET-MAD with D3 and another learned potential proposed poses from 208 starts and 24 further moves. DFT took a few steps in 8 trials, and went on to relax 3. The search was for the whole molecule, and didn't look for its reactions, whose products may lie much lower. Starts were put in contact, so a barrier may lie between the gas and a structure here.", "known_errors": "Against 21 measured energies of atoms, CH₃, CO and NO on late transition metals, most at a higher coverage than ours, r²SCAN+rVV10 failed our check. It missed them by 0.55 eV on average (23% of their mean), always binding too strongly, and changes between like cases by 0.14 eV (38%). The other methods' errors in the energies were 20% in rev-vdW-DF2, 8% in vdW-DF2 and 8% in RPBE. For CO and NO alone r²SCAN+rVV10's error was 51%, and it put CO on another site on 4 of 5 metals where it is measured on top. Against the RPA on its own structures, on Cu, Ru, Mo and TiN, r²SCAN+rVV10 bound molecules more strongly by 0.42 eV on average (44%, in 38 cases), and atoms and radicals by 0.45 eV (12%, in 17). rev-vdW-DF2 did so by 21% and 13%. In 70 random cases, two searches that were at least as thorough as this one differed by over 0.05 eV in five (by up to 1.2 eV, or about 50%), and in a sixth only one of them found a minimum with the molecule whole. So a lower structure is missed in a few per cent or more. In 25 cases, 1.3 to 2 times the area moved the energy by 0.02 eV on average (1%), and 0.19 at most. On ten metallic faces two more held layers moved CO's and O's energies by 0.06 eV on average (2%), and by 0.13 at most.", "adsorption_energy_eV": {"r²SCAN+rVV10": -3.97, "rev-vdW-DF2": -4.24, "vdW-DF2": -3.37, "RPBE": -3.55, "r²SCAN+rVV10 in VASP": -3.97}, "agreement": "The 4 functionals agree on the sign. They span 0.87 eV, or 22% of r²SCAN+rVV10's value.", "in_r²SCAN+rVV10": {"geometry": {"about": "A bond here is a distance within 0.4 Å of the sum of two covalent radii, or 0.3 Å with H.", "binding": "Its C is bonded to 3 Co of the surface; 1 of its H is bonded to 1 Co of the surface.", "bonds_to_the_surface": {"adsorbate C (which had bonds to 2 H) to surface Co": {"ang": [1.95, 1.97, 1.98], "bond_index_ICOBI": [0.33, 0.49, 0.48]}, "adsorbate H (which had bonds to 1 C) to surface Co": {"ang": [1.76], "bond_index_ICOBI": [0.08]}}, "height_of_its_lowest_C_over_the_outermost_Co_ang": 1.43, "its_most_changed_bonds_free_and_adsorbed_ang": {"C–H": [[1.078, 1.155], [1.078, 1.093]]}, "angles_free_and_adsorbed_deg": {"at its bonded C": [[134.1], [101.4]]}, "largest_move_in_the_slab_but_for_H_ang": {"Co": 0.12}, "shortest_distance_to_its_periodic_images_ang": 8.46}, "parts_of_the_energy_eV": {"straining_the_slab": 0.11, "straining_the_adsorbate": 0.51, "joining_the_two_in_those_shapes": -4.59}, "rVV10's_term_within_the_whole_eV": -0.18, "bader_charges_e": {"net_on_the_adsorbate's_atoms": -0.58, "at_its_closest_bonds_before_and_after": {"adsorbate C (which had bonds to 2 H)": [-0.17, -0.66], "adsorbate H (which had bonds to 1 C)": [0.08, 0.0], "surface Co": [-0.02, 0.14]}}, "dipole_of_the_free_adsorbate_debye": 0.57, "work_function_clean_and_covered_eV": [5.11, 4.78], "d_band_centre_of_the_clean_site_from_the_fermi_level_eV": {"Co": -1.68}, "moments_muB": {"free_adsorbate": 2.0, "clean_slab": 114.54, "slab_with_the_adsorbate": 114.69, "of_which_on_the_adsorbate_by_hirshfeld": 0.04, "sum_of_the_slab's_atoms'_sizes_clean_and_covered": [114.6, 114.7]}, "vibrations": {"about": "Harmonic and unscaled. The slab is fixed but for atoms bonded to the adsorbate (unless 6.5 or more times as heavy as their partner), so some modes are partly the slab's. The zero-point change is with all of it fixed. The adsorbed list has only modes with over 12% of their kinetic energy on the adsorbate. Modes against the surface are rough, and those under 100 cm⁻¹ aren't listed.", "free_per_cm": [3366, 3133, 1058], "adsorbed_per_cm": [3064, 2425, 1461, 669, 618, 546, 383, 358, 319, 164, 136], "change_of_zero_point_energy_on_adsorption_eV": 0.13}, "other_relaxed_structures": [{"binding": "Its C is bonded to 3 Co of the surface; 1 of its H is bonded to 1 Co of the surface.", "closest_bonds": ["adsorbate C (which had bonds to 2 H) to surface Co, 1.96 Å", "adsorbate C (which had bonds to 2 H) to surface Co, 1.96 Å"], "energy_from_the_same_zero_eV": -3.93}, {"binding": "Its C is bonded to 3 Co of the surface, in a hollow with no atom of the next layer beneath it.", "closest_bonds": ["adsorbate C (which had bonds to 2 H) to surface Co, 1.96 Å", "adsorbate C (which had bonds to 2 H) to surface Co, 1.96 Å"], "energy_from_the_same_zero_eV": -3.9}], "structure": {"about": "In Å, from the slab's nearest atom, with z along the outward normal.", "cell_ang": [[9.853, 0.0, 0.0], [-4.927, 8.533, 0.0], [0.0, 0.0, 23.0]], "adsorbate": ["C 0.00 1.39 1.36", "H 0.02 1.94 2.31", "H -0.02 0.30 1.74"], "nearest_atoms_of_the_slab": ["Co 0.00 0.00 0.00", "Co -1.23 2.17 0.04", "Co 1.23 2.16 0.03", "Co -2.49 0.02 -0.09", "Co 2.49 0.02 -0.08", "Co -1.24 -2.11 -0.09", "Co 0.00 4.31 -0.10", "Co 1.23 -2.12 -0.09", "Co 1.22 0.74 -1.97", "Co -1.23 0.74 -1.97", "Co 0.00 2.86 -1.98"]}}, "as_the_other_functionals_relaxed_it": {"rev-vdW-DF2": {"lattice_longer_by_percent": 0.4, "bond_from_its_C_to_Co_ang": 1.94}, "vdW-DF2": {"lattice_longer_by_percent": 3.6, "binding": "Its C is bonded to 3 Co of the surface, in a hollow with no atom of the next layer beneath it.", "bond_from_its_C_to_Co_ang": 2.0}, "RPBE": {"lattice_longer_by_percent": 2.0, "bond_from_its_C_to_Co_ang": 1.97}}, "orbital_levels_from_the_vacuum_eV": {"about": "An empty level within 1.2 eV of the vacuum is left out.", "r²SCAN+rVV10": {"free_adsorbate": {"highest_filled": -6.16, "lowest_empty": -2.29}}}, "runs_below": "They are those on the slab with its adsorbate, and any that ran out of memory. The references' had like inputs, and are left out with their warnings. The first steps were stopped after six on purpose, which our DFT code can call a failure.", "run_times": ["relaxations with a learned potential, and not DFT (67 atoms): 16 s on one shared H100.", "search for poses with the learned potential PET-MAD-S 1.6.0 and D3 (67 atoms): 269 s on 16 vCPUs (Intel Xeon).", "r²SCAN+rVV10 first steps from several poses in our DFT code, 2 runs (67 atoms): 778 to 836 s each on 8 vCPUs (AMD EPYC).", "r²SCAN+rVV10 relaxation in our DFT code, 2 runs (67 atoms): 191 to 236 s each on 8 vCPUs (AMD EPYC).", "r²SCAN+rVV10 forces at displaced structures, for vibrations, in our DFT code (67 atoms): 3,871 s on 8 vCPUs (AMD EPYC).", "r²SCAN+rVV10 single point in our DFT code, 3 runs (67 atoms): 272 to 512 s each on 16 vCPUs (AMD EPYC).", "rev-vdW-DF2 relaxation in our DFT code (67 atoms): 201 s on 8 vCPUs (AMD EPYC).", "rev-vdW-DF2 single point in our DFT code (67 atoms): 150 s on 16 vCPUs (AMD EPYC).", "vdW-DF2 relaxation in our DFT code (67 atoms): 259 s on 8 vCPUs (AMD EPYC).", "vdW-DF2 single point in our DFT code (67 atoms): 315 s on 16 vCPUs (AMD EPYC).", "RPBE relaxation in our DFT code (67 atoms): 118 s on 8 vCPUs (AMD EPYC).", "RPBE single point in our DFT code (67 atoms): 137 s on 16 vCPUs (AMD EPYC)."]}